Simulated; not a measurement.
{"formula": "Pr2O3", "space_group": "P-3m1", "property": "relaxed structure and ground state", "method": {"name": "vdW-DF3-opt2", "program": "VASP 6.6.1", "in_general": "The crystal is relaxed with density functional theory in VASP, a plane-wave PAW code, using vdW-DF3-opt2, a nonlocal van der Waals functional, with spin. DFT starts from a learned potential's guess (PET-MAD or PET-OMat) where that lies near the starting structure, and from the starting structure too where the guess goes far. A few collinear magnetic orders are tried wherever a moment survives, and the relaxation keeps the starting symmetry unless such an order lowers it. All this is at 0 K, for perfectly ordered crystals, without zero-point energy, spin–orbit coupling or a Hubbard U. VASP gives the energies, forces and stresses, and our own optimiser moves the atoms and the cell, with the stress corrected for the finite cutoff.", "caveats": ["Holding 4f in the core can leave false steps in formation energy against La and Lu, which keep it in the valence. We haven't measured them in vdW-DF3-opt2. A frozen 4f shell overstates the lanthanides' contraction. In our r²SCAN tests against measured cells, insulators' volumes were typically 2% too large with Pr or Nd and 1 to 2% too small with Dy to Tm, against 0.5% too large with Y, La or Lu.", "A structure of 1926 has it in P321. This is the accepted one, in P-3m1.", "Our PAW files hold the 4f electrons of Pr in the core, as those of a trivalent ion, so its 4f moments and levels are left out unless a method treats that shell by name."]}, "notes": ["Pr is calculated as trivalent, with its 4f electrons held in the core, so their moment and levels are left out.", "Holding 4f in the core can leave false steps in formation energy against La and Lu, which keep it in the valence. We haven't measured them in vdW-DF3-opt2. A frozen 4f shell overstates the lanthanides' contraction. In our r²SCAN tests against measured cells, insulators' volumes were typically 2% too large with Pr or Nd and 1 to 2% too small with Dy to Tm, against 0.5% too large with Y, La or Lu."], "values": {"volume_Å3_per_atom": 15.79, "density_g_per_cm3": 6.94, "formation_energy_eV_per_atom": -3.498, "band_gap_eV": 3.73, "least_direct_gap_eV": 4.01, "magnetic_order_without_4f_moments": "none"}, "structure": {"cell": {"a": 3.883, "c": 6.045}, "sites": [["Pr", "2d", "1/3", "2/3", 0.2468], ["O", "1a", 0, 0, 0], ["O", "2d", "1/3", "2/3", 0.6455]], "relaxed_in": "vdW-DF3-opt2", "starting_structure": "a calculated one from the Materials Project", "before_relaxation": {"space_group": "P-3m1", "cell": {"a": 3.889, "c": 6.059}, "sites": [["Pr", "2d", "1/3", "2/3", 0.2472], ["O", "1a", 0, 0, 0], ["O", "2d", "1/3", "2/3", 0.6455]]}}, "notes_on_the_results": {"notes": ["Relaxed Pr₂O₃: space group P-3m1, 5 atoms in the primitive cell, 15.79 Å³ per atom, 6.94 g/cm³", "Neighbours: Pr has 7 O (3 at 2.33, 1 at 2.41 and 3 at 2.69 Å). O1 has 6 Pr at 2.69 Å. O2 has 4 Pr (3 at 2.33 and 1 at 2.41 Å). The shortest Pr–Pr distance is 3.73 Å.", "Formation energy: −3.498 eV per atom, from double hcp Pr (space group P6_3/mmc) and O₂ molecules.", "Magnetism: no moments survive from a start with parallel spins. Pr's 4f moment is left out, since its 4f electrons are held in the core.", "Band gap (vdW-DF3-opt2): 3.73 eV, indirect, from Γ to K. The least direct gap is 4.01 eV, at K."]}, "run_times": {"this_calculation": ["VASP, vdW-DF3-opt2 single point, 2 runs (5 atoms): 23 s (75 k-points, spin-polarised, light settings) and 47 s (288 k-points) on 16 vCPUs.", "The learned potential PET-OMat, finite-difference Hessian to precondition DFT's relaxation (5 atoms): 8 s on 4 vCPUs (AMD EPYC).", "VASP, vdW-DF3-opt2 relaxation (5 atoms, 75 k-points, 3 steps): 43 s on 16 vCPUs (Intel Xeon).", "VASP, vdW-DF3-opt2 single point with band energies (5 atoms, 144 k-points, bands at 108 k-points): 44 s on 16 vCPUs (Intel Xeon).", "Together these used 42 vCPU-minutes."]}}